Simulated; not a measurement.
{"formula": "Ag14AuGa", "space_group": "Amm2", "property": "orbital make-up of the electronic states", "method": {"name": "r²SCAN, with Löwdin's projections of the states", "program": "our DFT code", "known_error": "In our tests on 61 crystals, our DFT code and VASP agreed within 0.05 eV on a centre and 1 point on a share nine times in ten, but another choice of orbitals often changes a share by 10 to 60% of itself, and typically moves a centre by 0.1 eV, or by 0.3 for an early metal's d and 0.7 for a metal's p."}, "notes": ["Our DFT code projects the states on free atoms' orbitals, made orthogonal by Löwdin's method, and our own script averages over energy, so counts and shares are approximate.", "A shell's centre is the mean energy of the middle 80% of its filled states, over all its element's atoms, and its marks are the means around their 10% and 90% points. Its count includes its share of the bonds, so a formally empty shell has one too.", "Energies are from the Fermi level, and states are counted down to −12 eV, or −17 for Ga 4s and Ga 4p. A shell may have gaps between its marks, so its centre is a mean and needn't be a level. Weight in a distant band can pull a mark far out, and the centre too.", "Densities of states are of both spins, and are converged to about 5%, except beside narrow peaks and in dips. Those at the Fermi level are averaged over about 0.1 eV, so beside a steep edge they take in its tail.", "These states are calculated without spin–orbit coupling, which would split Au 5d."], "caution": "Some of these results are doubtful; see the notes after them.", "structure": {"cell": {"a": 9.485, "b": 5.759, "c": 10.081}, "sites": [["Ag", "2a", 0, 0, 0.0007], ["Ag", "2a", 0, 0, 0.5], ["Ag", "4c", 0.2477, 0, 0.6657], ["Ag", "4c", 0.2509, 0, 0.1666], ["Ag", "4d", 0, 0.2492, 0.251], ["Ag", "4e", 0.5, 0.2499, 0.5809], ["Ag", "8f", 0.2513, 0.2488, 0.4158], ["Au", "2b", 0.5, 0, 0.8304], ["Ga", "2b", 0.5, 0, 0.3294]], "relaxed_in": "r²SCAN", "starting_structure": "a calculated one from the Alexandria database"}, "values": {"filled_shells": {"Ag 4d": {"electrons_per_atom": 9.9, "centre_eV": -4.82, "lower_mark_eV": -6.3, "upper_mark_eV": -3.4}, "Au 5d": {"electrons_per_atom": 9.8, "centre_eV": -4.63, "lower_mark_eV": -6.3, "upper_mark_eV": -3.1}, "Ga 4s": {"electrons_per_atom": 1.5, "centre_eV": -6.38, "lower_mark_eV": -8.8, "upper_mark_eV": -1.4}, "Ga 4p": {"electrons_per_atom": 2.7, "centre_eV": -3.46, "lower_mark_eV": -6.6, "upper_mark_eV": -0.5}}, "states_at_the_fermi_level_per_eV_per_atom": 0.25, "mean_states_per_eV_per_atom_in_ranges_from_the_fermi_level": {"−1.5 to 0 eV": 0.25, "−0.3 to 0 eV": 0.24, "0 to 0.3 eV": 0.29, "0 to 1.5 eV": 0.27}, "shares_at_the_fermi_level_percent": {"Ag 4d": 13, "Ga 4p": 13, "Ga 4s": 2, "Au 5d": 2, "the rest": 70}, "states_at_the_fermi_level_per_eV_per_atom_of_its_element": {"Ag 4d": 0.038, "Au 5d": 0.068, "Ga 4s": 0.09, "Ga 4p": 0.51}}, "ground_state": {"method": "r²SCAN", "program": "our DFT code", "energy_above_hull_meV_per_atom": 16, "magnetic_order": "none"}, "notes_on_the_results": {"notes": ["Within 1.5 eV of the Fermi level the density of states, per eV and atom and averaged over about 0.1 eV, is highest (0.32) at +0.30 eV. Within 1.5 eV of the Fermi level it is lowest (0.20) at −0.55 eV.", "The rest of the states lies in shells that aren't named, such as most elements' outer s, or in no orbital, as between the atoms. At the Fermi level it is so large that the named shells are a poor description. Most metals' empty p shells aren't projected on, so their neighbours' counts and shares take in part of that weight."]}, "run_times": {"this_property": ["Our DFT code, r²SCAN single point with density of states (16 atoms, 196 k-points, 1,183-point k-mesh for the density of states): 71 s on 16 vCPUs (AMD EPYC)."]}}